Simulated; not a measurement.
{"formula": "GaPSeS3", "space_group": "P1", "property": "point defect", "of": {"defect": "F on Se's site"}, "method": {"name": "DD-RSH-CAM supercell at one k-point, with the atoms held where r²SCAN left them after a search in PBEsol, and corrected for its size", "program": "VASP 6.6.1, with our DFT code for the band gap and the permittivities, and pydefect 0.10.1 for the correction", "known_error": "Seventeen donors' levels were 0.19 eV from measured ones on average, but the six deeper than 0.1 eV were 0.4 off and the worst 1.7."}, "notes": ["Charges from +1 to −1 were calculated, in a supercell of 48 atoms whose images lie 11.2 Å apart. There, at one mean-value k-point, away from Γ, VASP relaxed eleven defect structures with PBEsol, and then, with r²SCAN, the best at each charge that the defect held. A relaxation stops, often at its first step in the second functional, once it is predicted to gain under 4 meV more in the first or 8 meV in the second, and that gain is counted. One that runs out of steps may have up to 50 meV left. The size correction (after Kumagai and Oba) uses a static permittivity of 7.6 to 9.2 by axis.", "Only the nearest neighbours are listed, so longer bonds may be left out.", "The remaining notes are on the crystal's structure and ground state.", "The gap in r²SCAN is typically 20 to 30% too narrow, by our tests."], "caution": "Some of these results are doubtful; see the notes after them.", "values": {"host_band_gap_eV": 3.67, "stable_charges": [1, -1], "transition_levels": [{"charges": "+1/-1", "above_valence_band_eV": 2.06, "below_conduction_band_eV": 1.61}]}, "structure": {"cell": {"a": 5.611, "b": 5.718, "c": 5.937, "alpha": 117.49, "beta": 118.06, "gamma": 90.1}, "sites": [["Ga", "1a", 0, 0, 0], ["P", "1a", 0.2567, 0.7616, 0.5057], ["Se", "1a", 0.8854, 0.4092, 0.2509], ["S", "1a", 0.1543, 0.0935, 0.7446], ["S", "1a", 0.3552, 0.8577, 0.2605], ["S", "1a", 0.5937, 0.6569, 0.7444]], "relaxed_in": "r²SCAN", "starting_structure": "a calculated one from the Open Quantum Materials Database"}, "ground_state": {"method": "r²SCAN", "program": "our DFT code", "energy_above_hull_meV_per_atom": 3, "magnetic_order": "none"}, "notes_on_the_results": {"notes": ["VASP then ran DD-RSH-CAM on three of the defect's structures and on the perfect cell, with the atoms held. Those are the states that were stable in r²SCAN or might become so, and the hybrid hasn't tested any other charge. The valence-band top is the perfect cell's highest level, moved by r²SCAN's step from its k-point to the true top, and the gap of 3.7 eV is DD-RSH-CAM's by our DFT code. DD-RSH-CAM's share of exact exchange falls from 100% at short range to 18% at long range, which is the inverse of the crystal's electronic permittivity, and is half way between at 0.4 Å.", "As the Fermi level rises through the gap, the defect's charge goes from +1 to −1. (+1/−1) lies 2.06 eV above the valence-band top and 1.61 eV below the conduction-band bottom. It takes more than one electron at once (negative U), and there the charge 0 lies 0.26 eV higher.", "Counting from the valence-band top, the study from r²SCAN's energies, in HSE06's gap of 3.1 eV, has (+1/−1) at 1.57 eV. That puts (+1/−1) 1.57 eV below HSE06's conduction-band bottom.", "At a charge of +1, it has 1 P at 1.59 Å, where Se had 1 P at 2.21 Å and 1 Ga at 2.41 Å (of which 1 Ga is now 3.86 Å away), and lies 0.7 Å off the site, and one Ga atom has moved 1.2 Å away from the defect's site. At a charge of −1, it has 1 Ga at 1.78 Å, where Se had 1 P at 2.21 Å and 1 Ga at 2.41 Å (of which 1 P is now 2.87 Å away), and lies 1.0 Å off the site.", "At a charge of +1, DD-RSH-CAM leaves a force of 1.6 eV/Å, net of any in the perfect cell, on an atom, so that state might gain up to some tenths of an eV by relaxing."]}, "run_times": {"this_property": ["Our DFT code, r²SCAN DFPT permittivity and Born charges with their ground state (6 atoms, 120 k-points, further k-points of its own for the field's response): 13 s on 16 vCPUs (AMD EPYC).", "Our DFT code, RPA@r²SCAN dielectric matrix at one q-point with its ground state (6 atoms, 4 k-points, 1,285 empty bands, 150 eV screening cutoff): 20 s on 16 vCPUs (Intel Xeon).", "Our DFT code, DD-RSH-CAM single point (6 atoms, 4×4×4 k-mesh): 51 s on 16 vCPUs (Intel Xeon).", "Our DFT code, DD-RSH-CAM's screened stand-in single point with band energies (6 atoms, 4×4×4 k-mesh, bands at 2 k-points): 59 s on 16 vCPUs (Intel Xeon).", "Our DFT code, r²SCAN single point (6 atoms, 4×4×4 k-mesh): 14 s on 4 vCPUs (Intel Xeon).", "Our DFT code, HSE06 single point with band energies (6 atoms, 4×4×4 k-mesh, bands at 2 k-points): 35 s on 16 vCPUs (AMD EPYC).", "Our DFT code, r²SCAN single point with band energies (6 atoms, 5×5×5 k-mesh, bands at 4 k-points): 23 s on 4 vCPUs (Intel Xeon).", "Our DFT code, r²SCAN DFPT Γ-point phonons, permittivity and Born charges with their ground state (6 atoms, 120 k-points, further k-points of its own for the field's response): 30 s on 16 vCPUs (AMD EPYC).", "pydefect, finite-size charge corrections, 12 runs: 2 to 4 s each on 4 vCPUs (AMD EPYC), summing to 36 s.", "Its runs, timed or not, include those on the perfect crystal, and the semilocal search for the defect's structures."]}}